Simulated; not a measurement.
{"formula": "Zr2Mo", "space_group": "Fd-3m", "property": "optical response and colour of a metal", "method": {"name": "r²SCAN", "program": "dft", "known_error": "In our tests on 21 metals, its reflectance near 633 nm missed the measured one by 4 percentage points in the median, but by 19 to 28 in copper, TiN and AuAl₂, and in an earlier test by 38 in VN."}, "notes": ["The spectrum is that of independent particles, without local fields or spin–orbit coupling. The free electrons' damping isn't calculated, but taken as 0.1 eV. The transitions between bands are smeared by 0.1 eV, and their lifetimes, which would smooth peaks and dips, are left out.", "A reflectance is a flat surface's at normal incidence, and the colour is that of its mirror reflection in daylight. They and ε are means over polarisations. The film is free-standing and has that mean ε, and the sunlight is AM1.5G. The sphere is far smaller than the wavelength, and a value for a range is a mean over photon energy.", "The lowest plasmon is taken as the first energy at which ε₁ rises through zero with an ε₂ under 2, or under 5 if that zero is sharp. The strongest peak of energy loss can lie far higher. Over 8 eV ε₁ often grazes zero, so the plasmon can be many eV wide, and another zero could have counted. Its energy hasn't been tested against measurement."], "structure": {"origin_choice": 2, "cell": {"a": 12.543}, "sites": [["Zr", "16c", 0, 0, 0], ["Zr", "48f", 0.4351, 0.125, 0.125], ["Mo", "32e", 0.2105, 0.2105, 0.2105]], "relaxed_in": "r²SCAN", "starting_structure": "a calculated one from the Alexandria database"}, "values": {"unscreened_plasma_energy_of_free_electrons_eV": 2.2, "lowest_plasmon_eV": 18.94, "interband_onset_eV": null, "reflectance_percent": {"450 nm": 61, "550 nm": 63, "633 nm": 66, "650 nm": 67}, "permittivity_at_633_nm": {"ε1": -9.0, "ε2": 33}, "interband_ε2": {"0.5 eV": 100, "0.75 eV": 61, "1 eV": 54, "1.25 eV": 55, "1.5 eV": 49, "2 eV": 31, "3 eV": 19, "5 eV": 9.8}, "plasmonic_quality_−ε1/ε2_at_633_nm": 0.27, "colour_CIELAB": {"L*": 84, "a*": 1, "b*": 2, "C*": 3}, "sunlight_absorbed_by_an_opaque_piece_percent": 34, "daylight_through_a_10_nm_film_percent": 15, "absorption_of_a_small_sphere_in_water_um2_per_um3": {"400 to 700 nm": 11, "700 to 1350 nm": 2.9}, "mean_interband_ε2_from_800_to_2500_nm": 60}, "ground_state": {"method": "r²SCAN", "program": "dft", "energy_above_hull_meV_per_atom": 87, "magnetic_order": "none"}, "notes_on_the_results": {"notes": ["The mean ε₁ first rises through zero at 0.74 eV, but with an ε₂ of 63 that is too damped to count as a plasmon. The lowest zero that is sharp, or has little loss, is the plasmon at 18.94 eV.", "The mean ε₂ of the transitions between bands is already over 1 at 0.3 eV, the lowest energy that is looked at, so no onset is given. A clear window, in which it stays under 1 just above the plasmon, is looked for only where the plasmon lies under 5 eV.", "The absorption of a small sphere of it in water has no strong, clear peak between 0.5 and 5 eV, but rises to 55 μm² per μm³ by 5 eV. The sphere's plasmon needs ε₁ near −3.5 and a small ε₂."]}, "run_times": {"this_property": ["r²SCAN single point with independent-particle optics (24 atoms, 5×5×5 k-mesh, 417 bands, k·p interpolation between the k-points): 3.9 min on 4 vCPUs (Intel Xeon)."]}}